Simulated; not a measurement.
{"material": "Fm-3m HfN(100) on Fddd TiSi₂(111)", "family": "joints between two conductors", "design": {"substrate": "TiSi2", "film": "HfN", "fit": 1}, "method": "One abrupt interface between two stoichiometric slabs in vacuum, at 0 K, with the film strained to the substrate. Indices are on the axes of each space group's standard setting. Each crystal was relaxed beforehand in r²SCAN+rVV10 in VASP. The learned potential PET-MAD ranked its faces and endings, and with D3 chose the arrangement, and but for magnetic metals and some other magnets set the film's thinning and inner displacements and each slab's far face, which DFT holds as they are. r²SCAN+rVV10 in our DFT code (PAW, 480 eV, dipole correction) relaxed up to 6 Å on each side of the interface, and the same atoms of each slab alone, for up to three pairs of endings. The values are those of the pair with the highest work of separation less the cost of its two cuts, which is the potential's less what the bare slabs gain in DFT.", "check_against_measurements": {"summary": "The works were compared with published values for 30 pairs. The 6 pairs of solid elements, whose values rest on estimated surface energies, were 0.27 J/m² off (root mean square), but the 24 of a metal on a carbide, nitride or boride, mostly measured as liquid drops and then raised by 28% (the median by which the solid metals' calculated surface energies exceed their liquids' measured surface tensions), were 1.3 J/m² too high on average, and their differences hardly beat predicting none (1.15 against 1.26 J/m²). The work functions of 41 faces, nearly all of elements, were 0.31 eV off, and 0.11 eV too low on average. Works between other compounds, and the distance, are unchecked. About a fifth of the library was added after this comparison: most of its magnets, ordered alloys and semimetals, every crystal of over 24 atoms, and those with Pr, Nd or a noble gas.", "properties": {"work of separation": {"bar": "missed, with an error in a change of 1.18 J/m², against a bar of 0.45 and 1.44 for predicting no change", "least_change_taken_as_resolved": "1.45 J/m²"}, "contact potential": {"bar": "missed, with an error in a change of 0.41 eV, against a bar of 0.30 and 0.82 for predicting no change", "least_change_taken_as_resolved": "0.45 eV"}}}, "warnings": ["Nothing tests how far the two crystals would react in time, or whether this interface could be grown. Other faces, endings or oxygen contents can give very different values."], "caution": "Some of these results are doubtful; see the notes after them.", "substrate": {"formula": "TiSi2", "space_group": "Fddd", "lattice_lengths_A": [4.777, 8.226, 8.508], "face": "(111)", "cells_in_the_ending": 1, "outer_planes_before_relaxing": "Si, Si at 0.9 Å, Ti at 1.3 Å, Ti at 2.2 Å (the cut goes through a plane of Si₂, and leaves it partly filled, with Si)", "on_the_relaxed_bare_face": "each element's outermost atom lies at a depth of 0.0 Å for Si and 1.0 Å for Ti", "bare_work_function_eV": 4.58}, "film": {"formula": "HfN", "space_group": "Fm-3m", "lattice_lengths_A": [4.514, 4.514, 4.514], "face": "(100)", "cells_in_the_ending": 1, "outer_planes_before_relaxing": "HfN, HfN at 2.3 Å", "on_the_relaxed_bare_face": "each element's outermost atom lies at a depth of 0.0 Å for N and 0.2 Å for Hf", "note": "The lattice lengths are the unstrained crystal's, and the bare levels the strained film's.", "bare_work_function_eV": 2.18}, "fit": "9 cells of HfN(100) on 4 of TiSi₂(111), with [011] along [1-21], in 90.0 Å² and 204 atoms; the film is strained by +2.3% and −4.1% in the plane and +0.6% along its normal", "values": {"work_of_separation_J_per_m2": 2.0, "shortest_distance_across_A": 2.03, "contact_potential_eV": -2.41}, "standard_errors": {}, "definitions": {"work_of_separation_J_per_m2": "The energy to part the interface into two relaxed slabs, with the film still strained.", "shortest_distance_across_A": "The shortest distance between an atom of the substrate and one of the film.", "contact_potential_eV": "The film's work function less the substrate's, on the bare faces that join."}, "search": ["the learned potential PET-MAD, with D3's dispersion, relaxed 32 placings, and has a work of separation of 1.94 J/m² for this one", "TiSi₂ ends, before relaxing and in one cell of its face, in Si, Si at 0.9 Å, Ti at 1.3 Å, Ti at 2.2 Å (the cut goes through a plane of Si₂, and leaves it partly filled, with Si)", "HfN ends, before relaxing and in one cell of its face, in HfN, HfN at 2.3 Å"], "other_endings": [], "bonding": "shortest distance across 2.03 Å (N–Si, the film's atom first); contacts within 1.17 times their covalent radii and 0.7 Å of both atoms' shortest: N–Si 2.2 per nm² at 2.03–2.06 Å, Hf–Si 14.4 per nm² at 2.58–3.29 Å, Hf–Ti 5.6 per nm² at 2.94–3.43 Å", "structure": {"cell_A": [[8.313, -4.729, 0.0], [2.399, 9.458, 0.0], [0.0, 0.0, 40.96]], "symbols": "Si Si Ti Ti Si Si Si Si Ti Ti Si Si Si Si Ti Ti Si Si Si Si Ti Ti Si Si Si Si Ti Ti Si Si Si Si Ti Ti Si Si Si Si Ti Ti Si Si Si Si Ti Ti Si Si Si Si Ti Ti Si Si Si Si Ti Ti Si Si Si Si Ti Ti Si Si Si Si Ti Ti Si Si Si Si Ti Ti Si Si Si Si Ti Ti Si Si Si Si Ti Ti Si Si Si Si Ti Ti Si Si Hf N Hf N Hf N Hf N Hf N Hf N Hf N Hf N Hf N Hf N Hf N Hf N Hf N Hf N Hf N Hf N Hf N Hf N Hf N Hf N Hf N Hf N Hf N Hf N Hf N Hf N Hf N Hf N Hf N Hf N Hf N Hf N Hf N Hf N Hf N Hf N Hf N Hf N Hf N Hf N Hf N Hf N Hf N Hf N Hf N Hf N Hf N Hf N Hf N Hf N Hf N Hf N Hf N Hf N", "substrate_atoms": 96, "positions_from_the_learned_potential_A": [[2.39, -0.76, 6.76], [4.89, 2.03, 7.33], [1.26, 4.31, 7.68], [2.44, 1.54, 8.48], [3.68, 3.76, 9.09], [4.85, 0.94, 9.82], [1.22, 3.17, 10.09], [2.37, 0.41, 11.07], [3.63, 2.58, 11.38], [1.24, 4.51, 12.28], [1.26, 1.99, 12.61], [3.64, 3.9, 13.54], [3.58, 1.4, 13.82], [1.2, 3.32, 14.75], [1.22, 0.79, 15.07], [3.59, 2.7, 15.99], [3.63, 0.19, 16.31], [1.28, 2.12, 17.3], [2.36, 4.34, 17.48], [3.61, 1.52, 18.42], [4.81, 3.78, 18.85], [1.43, 0.88, 19.8], [2.49, 3.13, 19.95], [3.87, 0.31, 20.87], [3.59, 3.97, 6.76], [6.09, 6.76, 7.33], [2.46, 9.04, 7.68], [3.64, 6.27, 8.48], [2.48, -0.97, 9.09], [6.04, 5.67, 9.82], [2.42, 7.9, 10.09], [3.57, 5.14, 11.07], [4.83, 7.31, 11.38], [2.44, 9.24, 12.28], [2.46, 6.72, 12.61], [2.44, -0.83, 13.54], [4.78, 6.13, 13.82], [2.4, 8.04, 14.75], [2.42, 5.52, 15.07], [4.79, 7.45, 15.98], [4.85, 4.87, 16.24], [2.4, 6.89, 17.24], [1.16, -0.35, 17.54], [4.62, 6.21, 18.15], [3.48, -1.06, 18.81], [2.35, 5.63, 19.6], [3.36, 7.94, 20.11], [4.84, 6.08, 20.4], [7.15, -0.76, 6.76], [9.65, 2.03, 7.33], [6.02, 4.31, 7.68], [7.19, 1.54, 8.48], [8.44, 3.76, 9.09], [9.6, 0.94, 9.82], [5.97, 3.17, 10.09], [7.13, 0.41, 11.07], [8.39, 2.58, 11.38], [6.0, 4.51, 12.28], [6.02, 1.99, 12.61], [8.4, 3.9, 13.54], [8.33, 1.4, 13.82], [5.96, 3.32, 14.75], [5.98, 0.79, 15.07], [8.34, 2.72, 15.98], [8.38, 0.19, 16.29], [6.0, 2.15, 17.23], [7.12, 4.4, 17.54], [8.31, 1.58, 18.34], [9.54, 3.81, 18.79], [6.0, 1.01, 19.6], [7.19, 3.19, 19.92], [8.41, 1.16, 20.81], [8.35, 3.97, 6.76], [8.45, -2.7, 7.33], [4.82, -0.42, 7.68], [5.99, -3.19, 8.48], [7.24, -0.97, 9.09], [8.4, -3.79, 9.82], [4.78, -1.56, 10.09], [8.33, 5.14, 11.07], [7.19, -2.15, 11.38], [4.8, -0.22, 12.28], [4.82, -2.74, 12.61], [7.2, -0.83, 13.54], [7.13, -3.33, 13.82], [4.76, -1.41, 14.75], [7.18, 5.52, 15.07], [7.15, -1.99, 15.97], [9.62, 4.88, 16.23], [4.78, -2.59, 17.25], [5.91, -0.37, 17.52], [7.03, -3.19, 18.11], [8.34, -0.95, 18.92], [7.29, 5.67, 19.81], [5.67, -1.36, 20.16], [7.42, -3.06, 20.29], [3.99, 0.01, 33.99], [4.51, -2.09, 34.2], [4.51, -2.09, 31.82], [3.99, 0.01, 31.84], [3.99, 0.01, 29.56], [4.51, -2.09, 29.56], [4.51, -2.09, 27.29], [3.99, 0.01, 27.31], [3.99, 0.01, 25.05], [4.51, -2.09, 24.92], [4.47, -2.14, 22.56], [3.97, -0.02, 22.81], [5.71, 2.64, 33.99], [6.24, 0.54, 34.2], [6.24, 0.54, 31.82], [5.71, 2.64, 31.84], [5.71, 2.64, 29.56], [6.24, 0.54, 29.56], [6.23, 0.53, 27.3], [5.71, 2.63, 27.33], [5.71, 2.62, 25.05], [6.23, 0.53, 24.94], [6.21, 0.47, 22.53], [5.7, 2.62, 22.87], [7.44, 5.27, 33.99], [7.96, 3.16, 34.2], [7.96, 3.16, 31.82], [7.44, 5.26, 31.84], [7.43, 5.26, 29.56], [7.96, 3.16, 29.56], [7.95, 3.16, 27.28], [7.44, 5.26, 27.33], [7.42, 5.27, 25.07], [7.95, 3.14, 24.94], [7.95, 3.2, 22.67], [7.45, 5.27, 22.82], [1.22, 1.59, 33.99], [1.74, -0.52, 34.2], [1.74, -0.52, 31.82], [1.22, 1.59, 31.84], [1.22, 1.59, 29.56], [1.74, -0.52, 29.56], [1.74, -0.52, 27.3], [1.22, 1.59, 27.33], [1.22, 1.61, 25.06], [1.74, -0.51, 24.95], [1.7, -0.51, 22.64], [1.21, 1.6, 22.89], [2.94, 4.21, 33.99], [3.47, 2.11, 34.2], [3.46, 2.11, 31.82], [2.94, 4.21, 31.84], [2.94, 4.21, 29.56], [3.46, 2.11, 29.56], [3.47, 2.11, 27.3], [2.94, 4.21, 27.32], [2.92, 4.22, 25.03], [3.46, 2.11, 24.93], [3.45, 2.19, 22.62], [2.94, 4.26, 22.88], [4.67, 6.84, 33.99], [5.19, 4.74, 34.2], [5.19, 4.74, 31.82], [4.67, 6.84, 31.84], [4.66, 6.84, 29.56], [5.19, 4.74, 29.56], [5.19, 4.74, 27.29], [4.66, 6.84, 27.33], [4.65, 6.85, 25.07], [5.18, 4.74, 24.94], [5.22, 4.71, 22.69], [4.67, 6.86, 22.9], [6.76, -1.57, 33.99], [7.29, -3.67, 34.2], [7.28, -3.67, 31.82], [6.76, -1.57, 31.84], [6.76, -1.57, 29.56], [7.28, -3.67, 29.56], [7.28, -3.67, 27.3], [6.76, -1.57, 27.32], [6.76, -1.55, 25.05], [7.29, -3.66, 25.01], [7.28, -3.68, 22.81], [6.82, -1.56, 22.9], [8.48, 1.06, 33.99], [9.01, -1.04, 34.2], [9.01, -1.04, 31.82], [8.48, 1.06, 31.84], [8.48, 1.06, 29.56], [9.01, -1.04, 29.56], [9.01, -1.04, 27.33], [8.48, 1.06, 27.29], [8.49, 1.03, 25.0], [9.01, -1.04, 25.02], [9.09, -1.13, 22.2], [8.48, 0.98, 22.77], [10.21, 3.69, 33.99], [2.42, 6.32, 34.2], [2.42, 6.32, 31.82], [10.21, 3.69, 31.84], [10.21, 3.69, 29.56], [2.42, 6.32, 29.56], [2.41, 6.31, 27.31], [10.2, 3.69, 27.33], [10.2, 3.66, 25.07], [2.4, 6.31, 24.95], [2.48, 6.35, 22.46], [10.17, 3.68, 22.87]], "relaxed_positions_A": [[2.39, -0.76, 6.76], [4.89, 2.03, 7.33], [1.26, 4.31, 7.68], [2.44, 1.54, 8.48], [3.68, 3.76, 9.09], [4.85, 0.94, 9.82], [1.22, 3.17, 10.09], [2.37, 0.41, 11.07], [3.63, 2.58, 11.38], [1.24, 4.51, 12.28], [1.26, 1.99, 12.61], [3.64, 3.9, 13.54], [3.58, 1.4, 13.82], [1.2, 3.32, 14.75], [1.22, 0.79, 15.07], [3.57, 2.71, 16.01], [3.61, 0.19, 16.32], [1.25, 2.12, 17.3], [2.36, 4.33, 17.53], [3.57, 1.53, 18.47], [4.79, 3.77, 18.83], [1.35, 0.93, 19.8], [2.51, 3.16, 20.06], [3.85, 0.34, 20.86], [3.59, 3.97, 6.76], [6.09, 6.76, 7.33], [2.46, 9.04, 7.68], [3.64, 6.27, 8.48], [2.48, -0.97, 9.09], [6.04, 5.67, 9.82], [2.42, 7.9, 10.09], [3.57, 5.14, 11.07], [4.83, 7.31, 11.38], [2.44, 9.24, 12.28], [2.46, 6.72, 12.61], [2.44, -0.83, 13.54], [4.78, 6.13, 13.82], [2.4, 8.04, 14.75], [2.42, 5.52, 15.07], [4.77, 7.46, 15.99], [4.83, 4.88, 16.24], [2.39, 6.89, 17.25], [1.16, -0.35, 17.56], [4.69, 6.21, 18.2], [3.48, -1.06, 18.82], [2.37, 5.66, 19.65], [3.35, 7.99, 20.15], [4.82, 6.1, 20.48], [7.15, -0.76, 6.76], [9.65, 2.03, 7.33], [6.02, 4.31, 7.68], [7.19, 1.54, 8.48], [8.44, 3.76, 9.09], [9.6, 0.94, 9.82], [5.97, 3.17, 10.09], [7.13, 0.41, 11.07], [8.39, 2.58, 11.38], [6.0, 4.51, 12.28], [6.02, 1.99, 12.61], [8.4, 3.9, 13.54], [8.33, 1.4, 13.82], [5.96, 3.32, 14.75], [5.98, 0.79, 15.07], [8.33, 2.72, 15.99], [8.39, 0.19, 16.33], [5.98, 2.15, 17.22], [7.13, 4.38, 17.53], [8.3, 1.59, 18.38], [9.5, 3.81, 18.83], [5.97, 1.02, 19.63], [7.15, 3.21, 19.96], [8.44, 1.13, 20.82], [8.35, 3.97, 6.76], [8.45, -2.7, 7.33], [4.82, -0.42, 7.68], [5.99, -3.19, 8.48], [7.24, -0.97, 9.09], [8.4, -3.79, 9.82], [4.78, -1.56, 10.09], [8.33, 5.14, 11.07], [7.19, -2.15, 11.38], [4.8, -0.22, 12.28], [4.82, -2.74, 12.61], [7.2, -0.83, 13.54], [7.13, -3.33, 13.82], [4.76, -1.41, 14.75], [7.18, 5.52, 15.07], [7.13, -1.99, 15.98], [9.6, 4.89, 16.23], [4.79, -2.58, 17.25], [5.9, -0.36, 17.53], [7.06, -3.19, 18.14], [8.29, -0.95, 18.96], [7.2, 5.69, 19.73], [5.68, -1.37, 20.11], [7.32, -3.1, 20.35], [4.01, -0.01, 34.05], [4.53, -2.11, 34.27], [4.53, -2.11, 31.88], [4.01, -0.01, 31.9], [4.0, -0.01, 29.63], [4.53, -2.11, 29.63], [4.52, -2.11, 27.34], [4.01, -0.01, 27.39], [4.0, -0.02, 25.1], [4.54, -2.11, 24.98], [4.5, -2.17, 22.53], [4.03, -0.06, 22.87], [5.73, 2.62, 34.05], [6.25, 0.52, 34.27], [6.25, 0.52, 31.88], [5.73, 2.62, 31.9], [5.73, 2.62, 29.63], [6.25, 0.52, 29.63], [6.25, 0.52, 27.33], [5.72, 2.61, 27.41], [5.72, 2.61, 25.11], [6.25, 0.51, 24.98], [6.23, 0.46, 22.58], [5.73, 2.62, 22.93], [7.45, 5.25, 34.05], [7.98, 3.14, 34.27], [7.97, 3.14, 31.88], [7.45, 5.25, 31.9], [7.45, 5.25, 29.63], [7.97, 3.14, 29.63], [7.96, 3.14, 27.32], [7.46, 5.25, 27.43], [7.43, 5.25, 25.14], [7.97, 3.13, 24.98], [7.97, 3.18, 22.72], [7.47, 5.25, 22.94], [1.23, 1.57, 34.05], [1.76, -0.53, 34.27], [1.76, -0.53, 31.88], [1.23, 1.57, 31.9], [1.23, 1.57, 29.63], [1.76, -0.53, 29.63], [1.77, -0.53, 27.34], [1.23, 1.57, 27.41], [1.25, 1.58, 25.12], [1.75, -0.53, 25.0], [1.76, -0.53, 22.63], [1.23, 1.59, 22.95], [2.96, 4.2, 34.05], [3.48, 2.09, 34.27], [3.48, 2.09, 31.88], [2.96, 4.19, 31.9], [2.96, 4.2, 29.63], [3.48, 2.09, 29.63], [3.48, 2.09, 27.33], [2.96, 4.2, 27.41], [2.93, 4.2, 25.11], [3.49, 2.09, 24.99], [3.45, 2.15, 22.66], [2.96, 4.22, 22.96], [4.68, 6.82, 34.05], [5.21, 4.72, 34.27], [5.2, 4.72, 31.88], [4.68, 6.82, 31.9], [4.68, 6.82, 29.63], [5.2, 4.72, 29.63], [5.21, 4.72, 27.32], [4.67, 6.82, 27.41], [4.68, 6.83, 25.12], [5.19, 4.72, 24.99], [5.21, 4.71, 22.74], [4.68, 6.85, 22.96], [6.78, -1.58, 34.05], [7.3, -3.69, 34.27], [7.3, -3.69, 31.88], [6.78, -1.59, 31.9], [6.77, -1.58, 29.63], [7.3, -3.69, 29.63], [7.29, -3.69, 27.33], [6.77, -1.58, 27.4], [6.78, -1.57, 25.1], [7.31, -3.69, 25.06], [7.33, -3.69, 22.89], [6.83, -1.59, 22.94], [8.5, 1.04, 34.05], [9.02, -1.06, 34.27], [9.02, -1.06, 31.88], [8.5, 1.04, 31.9], [8.5, 1.04, 29.63], [9.02, -1.06, 29.63], [9.03, -1.05, 27.36], [8.5, 1.04, 27.38], [8.5, 1.02, 25.08], [9.02, -1.06, 25.06], [9.11, -1.13, 22.28], [8.5, 0.98, 22.84], [10.22, 3.67, 34.05], [2.43, 6.3, 34.27], [2.43, 6.3, 31.88], [10.22, 3.67, 31.9], [10.22, 3.67, 29.63], [2.43, 6.3, 29.63], [2.43, 6.3, 27.34], [10.23, 3.67, 27.41], [10.23, 3.64, 25.12], [2.43, 6.29, 25.0], [2.49, 6.32, 22.51], [10.18, 3.66, 22.92]], "largest_force_eV_per_A": 0.038}, "notes_on_the_results": {"warnings": ["The joined cell has rearranged, moving an atom of Si in TiSi₂ by 1.5 Å, and another search could end elsewhere."]}, "run_times": ["structure search with the learned potential PET-MAD and D3 (204 atoms): 389 s on 16 vCPUs (AMD EPYC).", "r²SCAN+rVV10 relaxation of a slab in our DFT code, 3 runs (96 to 204 atoms): 57 to 455 s each on 16 vCPUs (AMD EPYC).", "r²SCAN+rVV10 single point of a slab in our DFT code (204 atoms): 342 s on 60 vCPUs (AMD EPYC).", "r²SCAN+rVV10 single point of a slab in our DFT code, 2 runs (96 to 108 atoms): 72 to 224 s each on 16 vCPUs (AMD EPYC, Intel Xeon)."]}